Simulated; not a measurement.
{"formula": "Sr5SeS4", "space_group": "C2/m", "property": "lattice thermal conductivity", "of": {"temperature_K": 300}, "method": {"name": "the phonons' Boltzmann equation with three-phonon, four-phonon and isotope scattering, and wave-like tunnelling between branches, on forces from r²SCAN+rVV10", "program": "The DFT code, phono3py 4.13 and FourPhonon 1.3, with our own scripts for the force constants", "known_error": "In our test of r²SCAN near 300 K on 44 crystals that are bonded in three dimensions, it lay typically 13% above single crystals' measured values and 50% above polycrystals', and one in ten was off by a factor of 2."}, "notes": ["Se and S are ordered here on sites with like surroundings, over which a real sample may mix them at random. The conductivity is the ordered model's. Scattering by disorder is left out, so the disordered alloy's may be several times lower, above all where it mixes unlike masses.", "The conductivity is a mean over directions, for the perfect lattice as it is at 0 K, whether or not that survives to this temperature.", "The force constants were fitted to the forces in 142 randomly displaced supercells, with Born charges found by perturbation theory with r²SCAN.", "The strongest bonds set the cubic forces' share, which says little of a loosely held atom.", "The carriers' medians are weighted by the heat that each mode carries, and that of the free path needn't be the product of the other two. These medians follow whichever modes still carry the heat, so more scattering can raise them.", "Branches are counted from the lowest at each wavevector.", "The phonons' mesh has 1,050 wavevectors, and a listed mode's share of the heat is that of all its equivalent wavevectors together. The modes nearest Γ also stand for the longer waves that the mesh misses, so their shares, and those of the lowest frequencies, depend on the mesh.", "Tunnelling between branches is in the conductivity, and is left out of the shares of the heat and of the medians.", "An element's sites are numbered in the order in which the structure lists them.", "Wavevectors q are in the reciprocal axes of the conventional cell.", "The remaining notes are on the crystal's structure and ground state.", "The gap in r²SCAN+rVV10 is typically 20 to 30% too narrow, by our tests."], "structure": {"cell": {"a": 14.216, "b": 4.285, "c": 10.502, "beta": 119.5}, "sites": [["Sr", "2a", 0, 0, 0], ["Sr", "4i", 0.2019, 0, 0.8045], ["Sr", "4i", 0.3969, 0, 0.6034], ["Se", "2c", 0, 0, 0.5], ["S", "4i", 0.2007, 0, 0.2981], ["S", "4i", 0.4008, 0, 0.0996]], "relaxed_in": "r²SCAN+rVV10", "starting_structure": "a calculated one from the Alexandria database"}, "values": {"conductivity_W_per_m_K": 7.7, "conductivity_by_axis_W_per_m_K": {"a": 7.4, "b": 8.8, "c": 7.7}, "principal_conductivities_W_per_m_K": [6.3, 8.0, 8.8], "isotopically_pure_conductivity_W_per_m_K": 7.8, "conductivity_in_100_nm_grains_W_per_m_K": 4.5, "conductivity_by_axis_within_one_100_nm_grain_W_per_m_K": {"a": 4.3, "b": 5.0, "c": 4.4}, "frequency_below_which_heat_is_carried_in_100_nm_grains_cm-1": {"50%": 76, "90%": 135}, "percent_of_heat_by_the_lowest_three_branches_in_100_nm_grains": 55, "lattice_thermal_diffusivity_mm2_per_s": 5.5, "isochoric_heat_capacity_MJ_per_m3_K": 1.41, "heat_carriers": {"median_free_path_nm": 47, "median_speed_km_per_s": 2.5, "median_lifetime_ps": 18, "percent_of_heat_capacity_that_carries_half_the_heat": 1.9}, "frequency_below_which_heat_is_carried_cm-1": {"50%": 58, "90%": 125}, "percent_of_heat_by_frequency_cm-1": {"0 to 20": 14, "20 to 40": 20, "40 to 60": 18, "60 to 80": 19, "80 to 100": 12, "100 to 120": 6, "120 to 140": 6, "over 140": 5}, "percent_of_heat_by_branch": {"1": 37, "2": 18, "3": 16, "4": 5, "5": 4, "6": 2, "7 to 30": 18}, "modes_that_carry_the_most_heat": [{"branch": 2, "at": "q = (1/5, 1/15, −1/7)", "equivalent_wavevectors": 4, "frequency_cm-1": 19, "speed_km_per_s": 2.5, "lifetime_ps": 430, "percent_of_heat": 3.2}, {"branch": 1, "at": "q = (0, 1/15, 0)", "equivalent_wavevectors": 2, "frequency_cm-1": 13, "speed_km_per_s": 2.6, "lifetime_ps": 640, "percent_of_heat": 3.1}, {"branch": 1, "at": "q = (1/5, 1/15, −1/7)", "equivalent_wavevectors": 4, "frequency_cm-1": 19, "speed_km_per_s": 2.5, "lifetime_ps": 400, "percent_of_heat": 3.0}, {"branch": 1, "at": "q = (1/5, 0, −1/7)", "equivalent_wavevectors": 2, "frequency_cm-1": 14, "speed_km_per_s": 2.6, "lifetime_ps": 490, "percent_of_heat": 2.3}, {"branch": 3, "at": "q = (0, 1/15, 0)", "equivalent_wavevectors": 2, "frequency_cm-1": 26, "speed_km_per_s": 4.9, "lifetime_ps": 65, "percent_of_heat": 1.2}, {"branch": 1, "at": "q = (1/5, 2/15, −1/7)", "equivalent_wavevectors": 4, "frequency_cm-1": 30, "speed_km_per_s": 2.4, "lifetime_ps": 200, "percent_of_heat": 1.1}, {"branch": 3, "at": "q = (1/5, 0, −1/7)", "equivalent_wavevectors": 2, "frequency_cm-1": 27, "speed_km_per_s": 4.9, "lifetime_ps": 64, "percent_of_heat": 1.1}, {"branch": 3, "at": "q = (0, 1/15, 1/7)", "equivalent_wavevectors": 4, "frequency_cm-1": 36, "speed_km_per_s": 4.8, "lifetime_ps": 34, "percent_of_heat": 0.9}], "heat_capacity_weighted_anharmonic_linewidth_percent_of_frequency": 1.0, "cubic_forces_at_classical_thermal_displacements_percent_of_harmonic": 17, "four_phonon_percent_of_heat_carrying_phonons_scattering": 7, "tunnelling_percent_of_conductivity": 2}, "ground_state": {"method": "r²SCAN+rVV10", "program": "dft", "energy_above_hull_meV_per_atom": 5, "magnetic_order": "none"}, "notes_on_the_results": {"notes": ["The direction of the lowest principal value lies 23° from the normal to b and c.", "The conductivity would be 8% higher without four-phonon scattering, and 1% lower in the relaxation-time approximation.", "Our own correction for the longest sound waves, which phono3py's mesh samples poorly, gives 9% of the conductivity.", "The grains' walls are taken to scatter every phonon. The conductivity in grains includes 0.19 W/(m K) of tunnelling, which was calculated again with the walls' scattering added to the modes' widths. The values by axis within one grain include tunnelling.", "By the fitted force constants, the lowest optical mode at Γ is 80 cm⁻¹, moving the atoms mostly along b, with 70% of its kinetic energy on Sr (30% on Sr3 and 25% on Sr1) and 22% on Se; and the lowest mode of the waves that double the cell, at q = (0, 0, 1/2), is 47 cm⁻¹, moving the atoms mostly along b, with 64% of its kinetic energy on Sr (48% on Sr3 and 16% on Sr2), 24% on Se and 12% on S (10% on S1). A mode can be low because its atoms are heavy, so these shares needn't show which atom is held most loosely.", "A separate calculation of its harmonic spectrum, by frozen waves, found no imaginary mode at its own wavevectors."]}, "run_times": {"this_property": ["Drawing of randomly displaced supercells: 1 s on 4 vCPUs (AMD EPYC).", "r²SCAN+rVV10 single point, 146 runs: from 6 s (50 atoms, 4 k-points) to 24 s (50 atoms, 18 k-points) on 16 vCPUs, summing to 28 min.", "r²SCAN DFPT permittivity and Born charges with their ground state (10 atoms, 36 k-points, further k-points of its own for the field's response): 18 s on 16 vCPUs (AMD EPYC).", "phono3py and FourPhonon, phonon Boltzmann transport with three-phonon scattering and randomly sampled four-phonon processes, after a fit of force constants to given forces (10 atoms, 1,050 three-phonon q-points): 6.2 min on 16 vCPUs (Intel Xeon).", "Together these used 9.2 vCPU-hours."]}}